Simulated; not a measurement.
{"formula": "Ca6Si2NF", "space_group": "Fm-3m", "property": "relaxed structure and formation energy", "method": {"name": "r²SCAN", "program": "dft", "known_error": "On compounds other than oxides and halides in our tests, it missed measured formation enthalpies by 0.06 eV per atom and volumes by 1.6% on average. Its competing phases and elements may have used one too. Put on one zero, their energies agreed within 0.13 meV per atom in nine of ten, but about one magnetic run in fifty ended in another state."}, "notes": ["A learned potential took the relaxation's first steps, and DFT finished it. No distortion of lower symmetry was looked for, except any that an order of spins or orbitals brings, so the crystal may be unstable against one.", "The hull is built from a list of measured and predicted phases of these elements, in the same method. Most of those were relaxed by a learned potential and then loosely by DFT, which in a few left the potential's cell as it was.", "The formation energy is relative to fcc Ca, diamond Si, N₂ molecules and F₂ molecules.", "Our list of phases has no other structure of this formula, so none was compared."], "caution": "Some of these results are doubtful; see the notes after them.", "structure": {"cell": {"a": 9.524}, "sites": [["Ca", "24e", 0.2426, 0, 0], ["Si", "8c", 0.25, 0.25, 0.25], ["N", "4a", 0, 0, 0], ["F", "4b", 0.5, 0.5, 0.5]], "relaxed_in": "r²SCAN", "before_relaxation": {"source": "a calculated one from the Alexandria database", "space_group": "Fm-3m", "cell": {"a": 9.581}, "sites": [["Ca", "24e", 0.2423, 0, 0], ["Si", "8c", 0.25, 0.25, 0.25], ["N", "4a", 0, 0, 0], ["F", "4b", 0.5, 0.5, 0.5]]}}, "values": {"formation_energy_eV_per_atom": -1.244, "energy_above_hull_meV_per_atom": 0, "cohesive_energy_eV_per_atom": 3.99, "band_gap_eV": 0.39, "gap_is_direct": true, "least_direct_gap_eV": 0.39, "density_g_per_cm3": 2.53, "volume_Å3_per_atom": 21.6, "magnetic_order": "none", "dimensions_of_bonding": 3, "is_polar": false, "nearest_neighbours_Å": {"Ca–N": 2.31, "Ca–F": 2.45, "Ca–Si": 3.37}, "neighbours": {"Ca": "1 N at 2.31 Å, 1 F at 2.45 Å (N–Ca–F 180°), 4 Ca at 3.27 Å and 4 Si at 3.37 Å", "Si": "12 Ca at 3.37 Å [cuboctahedron]", "N": "6 Ca at 2.31 Å [NCa₆ octahedron]", "F": "6 Ca at 2.45 Å [FCa₆ octahedron]"}, "lowest_mixture_of_other_formulas": [{"formula": "Ca2Si", "space_group": "Pnma", "share_of_atoms": 0.6, "formation_energy_eV_per_atom": -0.544, "structure_is_from": "the Materials Project"}, {"formula": "Ca2NF", "space_group": "I4_1/amd", "share_of_atoms": 0.4, "formation_energy_eV_per_atom": -2.265, "structure_is_from": "the Materials Project"}], "energy_above_that_mixture_meV_per_atom": -11}, "notes_on_the_results": {"notes": ["With a gap as narrow as this crystal's, r²SCAN can put the wrong valley lowest, as it does in Ge.", "The relaxed crystal is itself among the listed phases, one from Alexandria.", "No moments survive from a start with parallel spins.", "The band gap is direct, at Γ.", "In r²SCAN, a gap as narrow as this crystal's is often half the real one, or less."]}, "run_times": {"relaxation_and_ground_state": ["The learned potential PET-MAD, first guess at the structure, which DFT may not use (10 atoms): 18 s on 4 vCPUs (AMD EPYC).", "r²SCAN single point, 3 runs (10 atoms, 4×4×4 k-mesh): from 6 s (light settings) to 11 s (spin-polarised) on 4 vCPUs (AMD EPYC), summing to 25 s.", "r²SCAN relaxation, 2 runs (10 atoms): 6 s (6×6×6 k-mesh, 2 steps) and 10 s (5×5×5 k-mesh, 5 steps) on 4 vCPUs (AMD EPYC).", "r²SCAN single point with band energies, 4 runs (10 atoms, 5×5×5 k-mesh): from 6 s (bands at 2 k-points) to 11 s (bands at 29 k-points) on 4 vCPUs (AMD EPYC), summing to 32 s.", "Together these used 6.1 vCPU-minutes."]}}